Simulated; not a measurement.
{"formula": "Sr3Ga2O6", "space_group": "I4/mmm", "property": "band gap", "method": {"name": "HSE06, without phonons or spin–orbit coupling, but for the values that name the coupling", "program": "dft", "known_error": "In our tests on 31 oxides and halides of Zn, Cd, Ga, In, Ge, Sn or Sb, HSE06's gap was nearly always narrower than the measured one, by 0.55 eV on average."}, "notes": ["Coordinates of k are in the reciprocal axes of the conventional cell."], "structure": {"cell": {"a": 3.851, "c": 20.17}, "sites": [["Sr", "2a", 0, 0, 0], ["Sr", "4e", 0, 0, 0.1817], ["Ga", "4e", 0, 0, 0.3961], ["O", "4e", 0, 0, 0.3037], ["O", "8g", 0, 0.5, 0.0845]], "relaxed_in": "r²SCAN", "starting_structure": "a calculated one from the Open Quantum Materials Database"}, "values": {"band_gap_eV": 2.85, "gap_type": "indirect", "valence_top_at": "zone-boundary point k = (0.5, 0.5, 0.5)", "conduction_bottom_at": "Γ", "least_direct_gap_eV": 3.57, "least_direct_gap_at": "Γ", "band_gap_with_spin_orbit_eV": 2.85}, "ground_state": {"method": "r²SCAN", "program": "dft", "energy_above_hull_meV_per_atom": 16, "band_gap_eV": 1.78, "magnetic_order": "none"}, "notes_on_the_results": {"notes": ["Spin–orbit coupling doesn't change the gap in r²SCAN on this structure, and so is taken not to change HSE06's."]}, "run_times": {"this_property": ["HSE06 single point with band energies (11 atoms, 72 k-points, bands at 1 k-point): 28 s on 16 vCPUs (AMD EPYC).", "r²SCAN+SOC single point with band energies (11 atoms, 72 k-points, with a search for the band edges): 27 s on 16 vCPUs (AMD EPYC).", "Together these used 15 vCPU-minutes.", "Of these, the runs added for a study of the band edges with spin–orbit coupling used 7.2 vCPU-minutes."]}}